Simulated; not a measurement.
{"formula": "La4Mn3Sb8", "space_group": "I-42m", "property": "electric field gradients and quadrupole couplings", "method": {"name": "r²SCAN+rVV10", "program": "dft", "known_error": "In our tests on 74 crystals, none a known magnet or with a U, 83 quadrupole couplings lay typically 10% from the measured ones, but small ones can be far off, and in four salts with nearly degenerate d orbitals Fe's Mössbauer splittings were mostly 1.6 to 3 times too large."}, "notes": ["The gradients are for atoms at rest. Vzz is the tensor's principal value of largest size. A coupling is the size of eQVzz/h, for the isotope's tabulated quadrupole moment Q (Stone, IAEA, INDC(NDS)-0833, 2021). A site's number counts its element's sites in the structure's order.", "Spin–orbit coupling is left out, which can move the gradients at and beside Sb. In our tests it moved some heavy elements' by next to nothing, and Bi's in Bi₂Se₃ by over half.", "The gradients are those of the magnetic state, whose order, uneven filling of the orbitals or slight distortion can give a site a gradient or an asymmetry that the structure's symmetry forbids. Where it makes a site's atoms differ, the largest is given. An NQR line leaves out the hyperfine field of that order, which would split it.", "The remaining notes are on the crystal's structure and ground state.", "r²SCAN+rVV10 can give a metal moments that are too large, or that the real one lacks, and can choose the wrong order."], "caution": "Some of these results are doubtful; see the notes after them.", "values": {"sites": {"La": {"Vzz_1e21_V_per_m2": -2.0, "asymmetry": 0.74, "isotope": "139La", "quadrupole_coupling_size_MHz": 9.94, "highest_NQR_line_MHz": 2.01}, "Mn1": {"Vzz_1e21_V_per_m2": -0.17, "asymmetry": 0.0, "isotope": "55Mn", "quadrupole_coupling_size_MHz": 1.38, "highest_NQR_line_MHz": 0.415}, "Mn2": {"Vzz_1e21_V_per_m2": -0.76, "asymmetry": 0.78, "isotope": "55Mn", "quadrupole_coupling_size_MHz": 6.07, "highest_NQR_line_MHz": 1.67}, "Sb1": {"Vzz_1e21_V_per_m2": -36.6, "asymmetry": 0.0, "Vzz_axis": "along c", "isotope": "121Sb", "quadrupole_coupling_size_MHz": 480, "highest_NQR_line_MHz": 144}, "Sb2": {"Vzz_1e21_V_per_m2": -37.0, "asymmetry": 0.02, "Vzz_axis": "along c", "isotope": "121Sb", "quadrupole_coupling_size_MHz": 486, "highest_NQR_line_MHz": 146}, "Sb3": {"Vzz_1e21_V_per_m2": -3.5, "asymmetry": 0.43, "Vzz_axis": "at 60° to its shortest bond (to Mn)", "isotope": "121Sb", "quadrupole_coupling_size_MHz": 45.9, "highest_NQR_line_MHz": 13.3}}}, "structure": {"cell": {"a": 6.215, "c": 21.615}, "sites": [["La", "8i", 0.2491, 0.2491, 0.1338], ["Mn", "2a", 0, 0, 0], ["Mn", "4c", 0, 0.5, 0], ["Sb", "4d", 0, 0.5, 0.25], ["Sb", "4e", 0, 0, 0.2502], ["Sb", "8i", 0.2495, 0.2495, 0.4243]], "relaxed_in": "r²SCAN+rVV10", "starting_structure": "a calculated one from the Alexandria database"}, "ground_state": {"method": "r²SCAN+rVV10", "program": "dft", "energy_above_hull_meV_per_atom": 0, "magnetic_order": "ferrimagnetic", "kind_of_order_is_decided_in_this_method": false}, "notes_on_the_results": {"notes": ["By Löwdin's projections, Sb1's p orbital along the axis of Vzz holds 1.37 electrons, and the two across it 1.01 each on average; Sb2's p orbital along the axis of Vzz holds 1.38 electrons, and the two across it 1.02 each on average; Sb3's p orbital along the axis of Vzz holds 1.36 electrons, and the two across it 1.35 each on average. These counts move charge from anions to cations, so they compare only between sites with like neighbours, and to about 0.03 electron. In our tests such counts followed large changes of a gradient, but not always those of about 10%.", "At La, Mn1 and Mn2, a coarser mesh of k-points may change the gradient by up to a quarter, or by 0.04 × 10²¹ V/m² where it is small.", "The remaining notes are on the crystal's structure and ground state.", "The magnetic order is undecided, since the lowest states are too close to rank with confidence."]}, "run_times": {"this_property": ["r²SCAN+rVV10 single point with electric field gradients, 2 runs (15 atoms, spin-polarised): 89 s (243 k-points) and 2.4 min (512 k-points) on 16 vCPUs (Intel Xeon).", "r²SCAN+rVV10 single point (15 atoms, 256 k-points, spin-polarised): 2.0 min on 16 vCPUs (Intel Xeon).", "Together these used 94 vCPU-minutes."]}}